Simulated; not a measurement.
{"formula": "HgZnTe2", "space_group": "R3m", "property": "refractive index and optical absorption", "method": {"name": "r²SCAN with spin–orbit coupling, by independent particles, with the shift that would give HSE06's gap without the coupling, and without excitons, local fields or phonons", "program": "dft", "known_error": "In our tests it missed 15 measured gaps of compounds of Tl, Pb or Bi by 0.4 eV on average, mostly too low, and eight refractive indices were 4% too high."}, "notes": ["Each transition is smeared by 0.1 eV, which limits how well an onset is placed.", "The remaining notes are on the crystal's structure and ground state.", "The ground state's two gaps alone don't show whether spin–orbit coupling has inverted the bands.", "With spin–orbit coupling a gap in r²SCAN+rVV10 is usually too narrow, unless the bands are inverted, so it needn't be nearer the real one than the gap without."], "caution": "Some of these results are doubtful; see the notes after them.", "structure": {"cell": {"a": 4.449, "c": 21.911}, "sites": [["Hg", "3a", 0, 0, 0], ["Zn", "3a", 0, 0, 0.4967], ["Te", "3a", 0, 0, 0.1277], ["Te", "3a", 0, 0, 0.6167]], "relaxed_in": "r²SCAN+rVV10", "starting_structure": "a calculated one from the Alexandria database"}, "values": {"refractive_index_at_long_wavelengths": 3.18, "electronic_permittivity": 10.1, "refractive_index_at_589_nm": 3.5, "refractive_index_at_589_nm_by_polarisation": {"across c": 3.45, "along c": 3.6}, "birefringence_at_long_wavelengths": 0.04, "birefringence_at_589_nm": 0.145, "abbe_number": null, "onset_of_direct_absorption_at_1_per_μm_eV": 0.59, "onset_above_band_gap_eV": 0.0, "onset_of_direct_absorption_at_10_per_μm_eV": 2.15, "direct_absorption_at_589_nm_per_μm": 9.2, "efficiency_of_an_ideal_solar_cell_0.5_μm_thick_by_direct_absorption_percent": 17.4}, "ground_state": {"method": "r²SCAN+rVV10", "program": "dft", "energy_above_hull_meV_per_atom": 22, "magnetic_order": "none"}, "notes_on_the_results": {"notes": ["Every transition is moved up by 0.42 eV, which without the coupling would make the least direct gap 0.85 eV, as in HSE06. The coupling narrows r²SCAN's least direct gap by 0.26 eV, to 0.17 eV, which the shift makes 0.59 eV. It narrows r²SCAN's band gap by 0.26 eV, and the same change turns the 0.85 eV in HSE06 into 0.59 eV.", "Some polarisation reaches 1 per μm at 0.59 eV, and at 0.84 eV all of them do, a spread of 0.25 eV. By axis, it is first reached at 0.59 eV across c and 0.84 eV along c. In between, the strongest absorption falls back to 1.5 per μm, at 0.72 eV.", "Up to 8 eV, the mean ε₂, smoothed by 0.1 eV, has peaks of 9.0 at 3.1 eV, 12 at 5.2 eV and 8.4 at 6.4 eV.", "Light of 589 nm lies above the direct gap, so the index there is the real part of a complex one, which we haven't tested and which can change fast with the wavelength. The mean index rises by 0.1248 from 656 to 486 nm, for an Abbe number of 20.1, which doesn't count, since the crystal absorbs at or near those wavelengths.", "Sunlight (AM1.5G) offers 62.5 mA/cm² above the band gap of 0.59 eV, of which a film 500 nm thick on a mirror, with no reflection at its front, absorbs 58.5. With only the radiative loss of a perfect absorber with that gap, a film's efficiency would be 17.4%. That is as uncertain as the absorption near the edge.", "Without the coupling, by the same functional and shift, absorption would reach 1 per μm at 0.96 eV, which is 0.11 eV above its band gap of 0.85 eV; the spread between polarisations would be 0.28 eV; at 589 nm the absorption would be 8.4 per μm and the index 3.47; a film's efficiency would be 25.6%.", "The shift exceeds the unshifted direct gap with the coupling, so the strength of the absorption near the edge is uncertain. The coupling could be strong enough here to have inverted the bands, which this crystal's symmetry wouldn't show. If it has, this isn't an ordinary insulator's spectrum.", "The onsets share the error of HSE06's gap. In our tests on 27 semiconductors to which it gave under 1 eV, HSE06 missed the measured gap by 0.2 eV on average.", "The remaining notes are on the crystal's structure and ground state.", "Another structure of this formula, one built by analogy in space group I-42d, lies 19 meV per atom below the crystal.", "In r²SCAN+rVV10, a gap as narrow as this crystal's is often half the real one, or less."]}, "run_times": {"this_property": ["r²SCAN single point, 2 runs (4 atoms): 7 s (108 k-points) and 8 s (338 k-points) on 4 vCPUs (AMD EPYC).", "r²SCAN single point with band energies, 2 runs (4 atoms, 196 k-points): 8 s (bands at 3 k-points) and 15 s (bands at 98 k-points) on 4 vCPUs (AMD EPYC).", "HSE06 single point with band energies (4 atoms, 108 k-points, bands at 1 k-point): 11 s on 16 vCPUs (AMD EPYC).", "r²SCAN+SOC single point with band energies (4 atoms, 108 k-points, with a search for the band edges over many further k-points): 7 s on 16 vCPUs (AMD EPYC).", "r²SCAN+SOC ground state and band symmetries (4 atoms, 6×6×6 k-mesh): 16 s on 16 vCPUs (AMD EPYC).", "r²SCAN+SOC single point with independent-particle optics (4 atoms, 256 k-points, 16,384-point k-mesh for the optics, 110 bands): 5.2 min on 16 vCPUs (AMD EPYC).", "r²SCAN single point with independent-particle optics (4 atoms, 256 k-points, 16,384-point k-mesh for the optics, 55 bands): 60 s on 16 vCPUs (AMD EPYC).", "r²SCAN single point with independent-particle optics (4 atoms, 256 k-points, 55 bands, k·p interpolation between the k-points): 30 s on 4 vCPUs (AMD EPYC).", "Together these used 1.9 vCPU-hours."]}}